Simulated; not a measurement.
{"formula": "Zr2FeIn", "space_group": "P4/mmm", "property": "optical response and colour of a metal", "method": {"name": "r²SCAN", "program": "dft", "known_error": "In our tests on 21 metals, its reflectance near 633 nm missed the measured one by 4 percentage points in the median, but by 19 to 28 in copper, TiN and AuAl₂, and in an earlier test by 38 in VN."}, "notes": ["The spectrum is that of independent particles, without local fields or spin–orbit coupling. The free electrons' damping isn't calculated, but taken as 0.1 eV. The transitions between bands are smeared by 0.1 eV, and their lifetimes, which would smooth peaks and dips, are left out.", "A reflectance is a flat surface's at normal incidence, and the colour is that of its mirror reflection in daylight. They and ε are means over polarisations. The film is free-standing and has that mean ε, and the sunlight is AM1.5G. The sphere is far smaller than the wavelength, and a value for a range is a mean over photon energy.", "These are the figures of the magnetic order that is given, and can change much with that order. The plasma energy and colour can be far off if the moments are false.", "The lowest plasmon is taken as the first energy at which ε₁ rises through zero with an ε₂ under 2, or under 5 if that zero is sharp. The strongest peak of energy loss can lie far higher. Over 8 eV ε₁ often grazes zero, so the plasmon can be many eV wide, and another zero could have counted. Its energy hasn't been tested against measurement.", "The remaining notes are on the crystal's structure and ground state.", "r²SCAN puts the magnetic metals Cr, Fe and Co too low in energy beside many of their compounds, so one that has been made can seem unstable, most of all where that element is among its competing phases.", "r²SCAN can give a metal moments that are too large, or that the real one lacks, and can choose the wrong order."], "values": {"unscreened_plasma_energy_of_free_electrons_eV": 3.39, "polarisation_of_plasmon_and_onset": "none, as they are those of the mean ε", "lowest_plasmon_eV": 13.81, "interband_onset_eV": null, "reflectance_percent": {"450 nm": 52, "550 nm": 54, "633 nm": 54, "650 nm": 54}, "permittivity_at_633_nm": {"ε1": 7.0, "ε2": 25}, "interband_ε2": {"0.5 eV": 40, "0.75 eV": 27, "1 eV": 24, "1.25 eV": 24, "1.5 eV": 24, "2 eV": 25, "3 eV": 18, "5 eV": 11}, "colour_CIELAB": {"L*": 78, "a*": -1, "b*": 1, "C*": 2}, "sunlight_absorbed_by_an_opaque_piece_percent": 46, "daylight_through_a_10_nm_film_percent": 18, "width_of_hyperbolic_range_eV": 0.0, "absorption_of_a_small_sphere_in_water_um2_per_um3": {"400 to 700 nm": 11, "700 to 1350 nm": 4.4}, "mean_interband_ε2_from_800_to_2500_nm": 26}, "structure": {"cell": {"a": 3.302, "c": 7.166}, "sites": [["Zr", "2g", 0, 0, 0.2136], ["Fe", "1c", 0.5, 0.5, 0], ["In", "1d", 0.5, 0.5, 0.5]], "relaxed_in": "r²SCAN", "starting_structure": "a calculated one from the Alexandria database"}, "ground_state": {"method": "r²SCAN", "program": "dft", "energy_above_hull_meV_per_atom": 86, "magnetic_order": "ferromagnetic"}, "notes_on_the_results": {"notes": ["The mean ε₁ first rises through zero at 0.75 eV, but with an ε₂ of 29 that is too damped to count as a plasmon. The lowest zero that is sharp, or has little loss, is the plasmon at 13.81 eV.", "The mean ε₂ of the transitions between bands is already over 1 at 0.3 eV, the lowest energy that is looked at, so no onset is given. A clear window, in which it stays under 1 just above the plasmon, is looked for only where the plasmon lies under 5 eV.", "At 633 nm, depending on the polarisation, it reflects 53% across c and 57% along c, a contrast of 4 points.", "The absorption of a small sphere of it in water has no strong, clear peak between 0.5 and 5 eV, but rises to 49 μm² per μm³ by 5 eV. The sphere's plasmon needs ε₁ near −3.5 and a small ε₂.", "From 2.89 eV to 3.58 eV, ε₁ is negative for one polarisation and positive for another, and that is the widest of several such stretches. But to count as hyperbolic it has to be larger in size than ε₂ in both, and no such range is 0.05 eV wide. Within that stretch it comes nearest at 3.12 eV, where ε is −2.5 + 18i across c and 2.1 + 16i along c."]}, "run_times": {"this_property": ["r²SCAN single point with independent-particle optics (4 atoms, 2,700 k-points, 1,350-point k-mesh for the optics, 67 bands, k·p interpolation between the k-points, spin-polarised): 82 s on 4 vCPUs (AMD EPYC)."]}}